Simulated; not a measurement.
{"formula": "ZrRhSn", "space_group": "P-62c", "property": "vacancy", "of": {"defect": "Rh vacancy", "site": ["Rh", "2b", 0, 0, 0.25], "charge": 0}, "method": {"name": "r²SCAN supercell, relaxed in a fixed cell", "program": "dft", "known_error": "In 25 pure metals the vacancy's energy was 0.3 eV from the measured one on average and up to 1.1 eV off; no alloy or metallic compound was checked, and of magnetic compounds only two oxides, whose O vacancies were 0.3 and 0.9 eV too high."}, "notes": ["It is in a supercell of 54 atoms that repeats every 10.4 Å.", "In the compound the chemical potential of Rh is at most its element's, and wherever it is lower, the vacancy costs less by as much.", "An element's sites are numbered in the order in which the structure lists them.", "The values leave out spin–orbit coupling."], "structure": {"cell": {"a": 7.352, "c": 7.299}, "sites": [["Zr", "6h", 0.0162, 0.4056, 0.25], ["Rh", "2b", 0, 0, 0.25], ["Rh", "4f", "1/3", "2/3", 0.5355], ["Sn", "6g", 0.7306, 0, 0]], "relaxed_in": "r²SCAN", "starting_structure": "a calculated one from the Materials Project"}, "values": {"formation_energy_with_its_atom_put_in_its_element_eV": 2.13, "the_same_with_no_atom_moved_eV": 2.46, "element_as": "fcc Rh (space group Fm-3m)", "change_of_net_moment_muB": 0.0}, "ground_state": {"method": "r²SCAN", "program": "dft", "energy_above_hull_meV_per_atom": 0, "magnetic_order": "none"}, "notes_on_the_results": {"notes": ["Of the sites that DFT relaxed, the cheapest is Rh1.", "Relaxing moves the nearest atoms: 6 Sn by 0.10 Å inwards on average; 3 Zr by 0.16 Å outwards.", "A learned potential (PET-OMat) gave DFT its first guesses, and found no other low minimum by pushing the atoms around this vacancy. Also relaxed: Rh2, 0.31 eV higher (its largest move is Rh's 0.13 Å). That comparison is only on the relaxation's coarser k-points."]}, "run_times": {"this_property": ["The learned potential PET-OMat, relaxations of a supercell with a vacancy (53 atoms, 2 defect positions): 41 s on 16 vCPUs (AMD EPYC).", "r²SCAN relaxation in a fixed cell, 3 runs (3×3×3 k-mesh): from 62 s (53 atoms, 7 steps) to 79 s (53 atoms, 5 steps) on 16 vCPUs, summing to 3.5 min.", "r²SCAN single point, 8 runs: from 21 s (53 atoms, 3×3×3 k-mesh) to 2.5 min (53 atoms, 3×3×3 k-mesh, spin-polarised) on 16 vCPUs, summing to 10 min.", "r²SCAN single point (18 atoms, 81 k-points): 47 s on 4 vCPUs (Intel Xeon).", "Together these used 3.9 vCPU-hours.", "Its runs, timed or not, include those on the perfect crystal, but not any shared ones behind its element's energy."]}}